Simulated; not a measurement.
{"material": "amorphous Ni₅₂W₃₆N₁₂", "nominal_atomic_percent": {"N": 12.0, "Ni": 52.0, "W": 36.0}, "how_its_cells_were_made": "The learned potential PET-MAD-S 1.6 cooled 6 melts of about 100 atoms (starting temperature 3500 to 4000 K) at 78 to 87 K/ps, with its pressure corrected to DFT's, to 45% of their starting temperature, and then to 300 K in a few ps. VASP, in r²SCAN at one k-point, without spin, then relaxed each glass's atoms and volume at 0 K. Springs keep nitrogen atoms from pairing while a cell is hot, so a real melt might lose that nitrogen as gas. So fast a quench leaves more disorder than a real glass has, and the composition may really crystallise or unmix.", "cell": "Number 5 of 5. One cell's values scatter about the glass's.", "atoms_in_the_cell": {"N": 12, "Ni": 52, "W": 36}, "structure": {"method": "A learned potential's quench, relaxed in r²SCAN by VASP.", "cubic_cell_side_angstrom": 10.686, "positions_angstrom": {"N": [[7.76, 6.57, 7.31], [10.31, 7.56, 0.82], [0.79, 9.64, 9.93], [1.66, 7.57, 6.82], [5.02, 6.81, 6.82], [0.42, 4.38, 8.23], [3.06, 4.85, 6.67], [9.86, 9.24, 7.81], [4.39, 0.71, 10.54], [9.78, 1.22, 8.71], [3.41, 10.03, 5.9], [7.55, 6.73, 4.42]], "Ni": [[9.11, 10.64, 0.65], [9.58, 3.19, 0.53], [4.5, 1.5, 8.78], [5.28, 7.89, 1.49], [8.09, 6.42, 9.22], [1.03, 1.27, 5.65], [2.44, 4.15, 1.61], [6.16, 3.95, 5.49], [2.29, 8.98, 3.05], [6.9, 10.17, 1.19], [6.89, 8.61, 3.15], [8.43, 1.02, 7.44], [4.53, 8.34, 3.82], [2.56, 8.23, 0.88], [8.78, 8.11, 4.96], [3.68, 6.1, 8.1], [10.37, 7.66, 6.84], [3.35, 0.17, 4.05], [0.65, 10.67, 3.72], [2.26, 3.28, 5.9], [4.0, 3.9, 3.72], [5.44, 10.08, 9.67], [8.81, 6.19, 3.05], [3.99, 8.16, 9.81], [2.12, 0.41, 1.84], [2.25, 7.17, 4.5], [1.28, 0.11, 7.75], [3.68, 9.6, 7.81], [10.59, 1.47, 1.93], [4.23, 3.45, 7.26], [7.79, 4.19, 1.9], [6.3, 10.58, 7.5], [8.28, 3.73, 4.19], [0.02, 8.39, 3.75], [8.29, 1.84, 9.85], [4.06, 1.89, 2.49], [10.49, 3.89, 5.34], [8.71, 8.25, 1.59], [5.56, 8.09, 8.1], [6.17, 2.9, 3.17], [2.24, 2.17, 8.7], [9.19, 4.14, 8.85], [10.64, 6.28, 4.73], [0.02, 6.17, 8.97], [7.81, 10.31, 9.41], [5.17, 10.1, 5.54], [7.48, 9.99, 5.38], [4.76, 2.03, 5.03], [7.13, 6.29, 1.16], [2.86, 2.16, 0.33], [9.74, 1.79, 4.27], [8.43, 3.37, 6.61]], "W": [[5.39, 6.14, 10.06], [0.37, 1.12, 10.18], [1.75, 4.82, 3.97], [10.31, 4.01, 2.71], [1.26, 5.58, 6.81], [4.16, 5.88, 5.26], [4.99, 4.33, 1.4], [2.5, 6.03, 10.39], [4.0, 3.96, 9.71], [5.85, 1.86, 0.56], [9.95, 10.2, 6.02], [3.59, 6.39, 2.48], [6.96, 8.3, 10.34], [1.69, 9.2, 5.66], [0.0, 2.51, 7.49], [8.59, 5.66, 5.78], [7.98, 8.57, 7.53], [0.4, 9.41, 1.42], [1.71, 8.08, 8.76], [0.86, 6.61, 2.19], [9.78, 8.46, 9.7], [6.53, 2.62, 8.06], [6.3, 5.27, 7.7], [8.89, 10.25, 3.27], [8.1, 1.76, 2.13], [1.75, 2.24, 3.52], [7.3, 1.66, 5.19], [3.26, 1.14, 6.68], [6.18, 5.55, 3.51], [9.54, 5.71, 0.52], [2.67, 10.45, 9.98], [5.93, 0.32, 3.36], [0.98, 3.9, 10.11], [4.32, 10.08, 1.52], [6.19, 7.77, 5.52], [7.14, 4.11, 10.17]]}}, "density": {"method": "The volume that VASP's r²SCAN gave after the learned potential's quench.", "known_error": "Against 31 measured amorphous metals it was 3% high on average, and its root-mean-square error in a change was 9%.", "g_per_cm3": 13.4}, "resistivity": {"method": "Calculated by the Kubo–Greenwood formula, in r²SCAN without spin, by our plane-wave PAW DFT code, at 500 eV on a shifted 3×3×3 mesh. The formula's delta function is broadened to a half-width of 0.1 eV at 1/e of its height. The conductivity is averaged over the axes. The structure is VASP's relaxed one, with no thermal motion, so the temperature enters only by the Fermi function. Spin–orbit coupling, localisation beyond the cell, and a real sample's impurities, voids and surfaces are left out.", "known_error": "It narrowly missed our bar on 93 measured amorphous metals with under 40% of Mn, Fe and Co. It was about 10% low on average, and the root-mean-square error of the logarithm was 26% (32% among films), against 53% for one constant. By a split made afterwards, the 71 that are based on transition metals give 21% against 28%, with 83% of clearly different pairs in the right order, where our bar is 85%. All ten that measure over 300 µΩ cm came out at 0.4 to 0.7 of that. Only one of the 93 held nitrogen, and none was a boride or phosphide of an early transition metal.", "at_300_k_microohm_cm": 162.0, "at_other_broadenings_microohm_cm": {"0.05 eV": 157.0, "0.2 eV": 163.0, "0.4 eV": 154.0}, "notes_on_the_results": {"cautions": ["Among the checked alloys that were calculated at 100 to 200 µΩ cm, one constant did as well as this method (22%), so a small difference from another such alloy may not be real."]}}, "density_of_states": {"method": "Our sums over the same levels, in r²SCAN without spin, by our plane-wave PAW DFT code, each broadened by exp(−x²/s²) with s = 0.15 eV, and counting both spins.", "known_error": "It wasn't checked against measurements. A measured Sommerfeld coefficient is larger than the bare one, by the electrons' coupling to vibrations and spins.", "at_the_fermi_level_per_ev_and_atom": 0.72}, "run_times": ["r²SCAN ground state and Kubo–Greenwood sums in our DFT code (100 atoms): 218 s on 16 vCPUs (AMD EPYC)."]}